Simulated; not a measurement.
{"formula": "CsCu2VBr8", "space_group": "C2/m", "property": "relaxed structure and formation energy", "method": {"name": "r²SCAN+rVV10", "program": "dft"}, "notes": ["A learned potential took the relaxation's first steps, and DFT finished it. No distortion of lower symmetry was looked for, except any that an order of spins or orbitals brings, so the crystal may be unstable against one.", "The hull is built from a list of measured and predicted phases of these elements, in the same method. Most of those were relaxed by a learned potential and then loosely by DFT, which in a few left the potential's cell as it was.", "In our tests the cohesive energies of 22 transition metals missed by 0.4 eV per atom on average, and a compound carries its elements' errors in proportion.", "The states at the Fermi level are averaged over about 0.1 eV.", "A label such as Br1 counts that element's sites, in the structure's order.", "Our list of phases has no other structure of this formula, so none was compared.", "r²SCAN binds monovalent Cu in halides too weakly against divalent Cu and the metal, by 0.3 to 0.5 eV for each Cu atom in our tests against measurement. So it makes the real CuCl, CuBr and CuI unstable, and halides with less Cu too stable.", "Without a U, r²SCAN+rVV10 can turn an insulating oxide or halide with moments into a metal.", "r²SCAN+rVV10 can give a metal moments that are too large, or that the real one lacks, and can choose the wrong order."], "values": {"formation_energy_eV_per_atom": -0.873, "energy_above_hull_meV_per_atom": 97, "cohesive_energy_eV_per_atom": 3.03, "band_gap_eV": 0.0, "states_at_fermi_level_per_eV_per_atom": 0.6, "unenhanced_sommerfeld_coefficient_mJ_per_K2_per_mol_of_atoms": 1.41, "density_g_per_cm3": 4.44, "volume_Å3_per_atom": 29.64, "magnetic_order": "ferrimagnetic", "kind_of_order_is_decided_in_this_method": true, "net_moment_μB_per_formula_unit": 0.0, "dimensions_of_bonding": 3, "is_polar": false, "nearest_neighbours_Å": {"Cu–Br": 2.3, "V–Br": 2.49, "Cs–Br": 3.63}, "neighbours": {"Cs": "10 Br (4 at 3.63, 2 at 3.73 and 4 at 3.96 Å)", "Cu": "4 Br (1 at 2.30, 1 at 2.36 and 2 at 2.47 Å) [CuBr₄ tetrahedron, angles 94 to 127°]", "V": "6 Br (2 at 2.49 and 4 at 2.51 Å) [VBr₆ octahedron]", "Br1": "1 Cu at 2.36 Å and 1 V at 2.49 Å (Cu–Br–V 115°)", "Br2": "1 Cu at 2.30 Å and 3 Cs (1 at 3.73 and 2 at 3.96 Å)", "Br3": "1 Cu at 2.47 Å, 1 V at 2.51 Å (Cu–Br–V 122°) and 1 Cs at 3.63 Å"}, "lowest_mixture_of_other_formulas": [{"formula": "CuBr2", "space_group": "C2/m", "share_of_atoms": 0.5, "formation_energy_eV_per_atom": -0.422, "structure_is_from": "the Materials Project"}, {"formula": "Cs3V2Br9", "space_group": "P6_3/mmc", "share_of_atoms": 0.389, "formation_energy_eV_per_atom": -1.621, "structure_is_by_analogy": true}, {"formula": "VBr3", "space_group": "R-3", "share_of_atoms": 0.111, "formation_energy_eV_per_atom": -1.164, "structure_is_by_analogy": true}], "energy_above_that_mixture_meV_per_atom": 97}, "structure": {"cell": {"a": 10.439, "b": 7.11, "c": 9.797, "beta": 102.01}, "sites": [["Cs", "2a", 0, 0, 0], ["Cu", "4i", 0.3832, 0, 0.7018], ["V", "2c", 0, 0, 0.5], ["Br", "4i", 0.2347, 0, 0.4848], ["Br", "4i", 0.3344, 0, 0.9205], ["Br", "8j", 0.0415, 0.2457, 0.6876]], "relaxed_in": "r²SCAN+rVV10", "before_relaxation": {"source": "a calculated one from the Alexandria database", "space_group": "C2/m", "cell": {"a": 10.769, "b": 7.213, "c": 10.365, "beta": 98.39}, "sites": [["Cs", "2a", 0, 0, 0], ["Cu", "4i", 0.3739, 0, 0.6964], ["V", "2c", 0, 0, 0.5], ["Br", "4i", 0.2306, 0, 0.4959], ["Br", "4i", 0.3275, 0, 0.9083], ["Br", "8j", 0.0255, 0.2418, 0.6739]]}}, "notes_on_the_results": {"notes": ["Through its 4 Br, Cu shares corners with 3 V. Through its 6 Br, V shares corners with 6 Cu. That count leaves out Cs.", "The formation energy is relative to bcc Cs, fcc Cu, bcc V and solid Br₂."], "on_the_method": {"known_error": "On compounds with a large volume per atom in our tests, it missed measured formation enthalpies by 0.06 eV per atom and volumes by 1.7% on average. Its competing phases and elements may have used any of our builds. Put on one zero, their energies agreed within 0.13 meV per atom in nine of ten, but about one magnetic run in fifty ended in another state."}}, "run_times": {"relaxation_and_ground_state": ["The learned potential PET-OMat, first guess at the structure, which DFT may not use (12 atoms): 14 s on 4 vCPUs (Intel Xeon).", "r²SCAN+rVV10 single point, 2 runs (12 atoms): 11 s (48 k-points, light settings) and 32 s (30 k-points, spin-polarised) on 4 vCPUs (Intel Xeon).", "r²SCAN+rVV10 single point, 27 runs (spin-polarised): from 6 s (12 atoms, 48 k-points, light settings) to 50 s (24 atoms, 128 k-points) on 16 vCPUs, summing to 8.4 min.", "r²SCAN+rVV10 relaxation, 5 runs (spin-polarised): from 16 s (12 atoms, 108 k-points, 2 steps) to 87 s (24 atoms, 64 k-points, 6 steps) on 16 vCPUs (Intel Xeon), summing to 4.7 min.", "r²SCAN+rVV10 single point with band energies, 2 runs (12 atoms, 256 k-points, spin-polarised): 24 s (bands at 6 k-points) and 48 s (bands at 219 k-points) on 16 vCPUs (Intel Xeon).", "Together these used 3.9 vCPU-hours."]}}